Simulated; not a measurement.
{"formula": "ZnAl2Se4", "space_group": "I-4", "property": "point defect", "of": {"defect": "Al on Zn's site"}, "method": {"name": "r²SCAN supercell at one k-point, searched from several starting structures in PBEsol, corrected for its size, and set against HSE06's band edges", "program": "VASP 6.6.1, with our DFT code for the band edges and the permittivity, and pydefect 0.10.1 for the correction"}, "notes": ["Charges from +1 to −1 were calculated, in a supercell of 56 atoms whose images lie 11.1 Å apart. There, at one mean-value k-point, away from Γ, VASP relaxed eleven defect structures with PBEsol, and then, with r²SCAN, the best at each charge that the defect held. A relaxation stops, often at its first step in the second functional, once it is predicted to gain under 4 meV more in the first or 8 meV in the second, and that gain is counted. One that runs out of steps may have up to 50 meV left. The size correction (after Kumagai and Oba) uses a static permittivity of 8.3 to 8.4 by axis.", "The remaining notes are on the crystal's structure and ground state.", "The gap in r²SCAN is typically 20 to 30% too narrow, by our tests."], "caution": "Some of these results are doubtful; see the notes after them.", "structure": {"cell": {"a": 5.571, "c": 10.909}, "sites": [["Zn", "2a", 0, 0, 0], ["Al", "2b", 0, 0, 0.5], ["Al", "2c", 0, 0.5, 0.25], ["Se", "8g", 0.2385, 0.2511, 0.6313]], "relaxed_in": "r²SCAN", "starting_structure": "a measured one from the Crystallography Open Database"}, "values": {"host_band_gap_eV": 3.3, "stable_charges": [1, -1], "further_charges_may_be_stable": true, "transition_levels": [{"charges": "+1/-1", "above_valence_band_eV": 3.09, "below_conduction_band_eV": 0.21}], "formation_energy_with_fermi_level_at_valence_band_top_eV": {"+1": -2.03, "-1": 4.15}, "formation_energy_with_fermi_level_in_mid_gap_eV": -0.38, "growth_for_these_energies": {"favours_the_defect": "most", "chemical_potentials_from_elements_at_0_K_eV": {"Al": 0.0, "Zn": -0.21}, "in_equilibrium_with": ["elemental Al", "solid Al₇Se₁₀ (structure by analogy)"]}, "opposite_growth": {"chemical_potentials_from_elements_at_0_K_eV": {"Al": -2.62, "Zn": -1.7}, "in_equilibrium_with": ["elemental Se", "solid ZnSe from the Materials Project"], "adds_to_formation_energy_eV": 1.13}}, "ground_state": {"method": "r²SCAN", "program": "our DFT code", "energy_above_hull_meV_per_atom": 0, "magnetic_order": "none"}, "notes_on_the_results": {"notes": ["Aligned by the mean electrostatic potential, HSE06's valence-band top lies 0.33 eV below r²SCAN's, and its conduction-band bottom 0.10 eV above r²SCAN's, whose gap is 2.87 eV with the supercell's settings. Unless it is said below, a deep level stays put while those edges move, so its depth changes by that edge's shift.", "The level (+1/−1) takes more than one electron at once, but there the charge 0 lies 0.06 eV higher with its electron self-trapped (and its self-interaction taken out), so near that a negative U isn't shown.", "At a charge of +1, it has 4 Se at 2.42 Å, where Zn had 4 Se at 2.47 Å. At a charge of −1, it has 3 Se at 2.45 to 2.50 Å and 2 Al at 2.69 to 2.77 Å, where Zn had 4 Se at 2.47 Å (of which 1 Se is now 3.55 Å away), and lies 1.2 Å off the site.", "The following capture's numbers are only for information, and aren't settled, since one of its two states is never stable. At a charge of 0 the defect can capture a hole from the valence-band top, which frees 3.15 eV. The atoms then move, by 5.6 amu^½ Å in mass-weighted distance, and give 1.02 eV to phonons, so the emission peaks at 2.12 eV. Of that relaxation, 0.11 eV is the correction for the cell's size, mostly for the ions' polarisation beyond it. The motion and its forces are only those within the cell. By the forces that set off that motion, the phonons' mean energy is 27 meV, and so the Huang–Rhys factor is 38. That makes the band 0.39 eV wide at half its height in the cold, and 0.56 eV at 300 K. The two states' parabolas cross 1.1 eV up, which is the classical barrier to capture without light. Any error in HSE06's gap passes into these energies. This capture is at the level (+1/0), 3.15 eV above the valence-band top and 0.15 eV below the conduction-band bottom. That isn't among the levels above, since the state at a charge of 0 misses being stable by 0.06 eV where it comes nearest. In that state the electron traps itself. 27% of its orbital is on one Al, with 42% in all on three Se nearby. The Al's 4 bonds to Se, of 2.42 Å, lengthen by between 0.08 and 0.23 Å. The Al moves 0.43 Å relative to those neighbours.", "With the Fermi level at the valence-band top, the formation energy is 1.12 eV at a charge of 0. By these runs that charge is never stable.", "With the Fermi level less than 2.03 eV above the valence-band top its energy is below zero, so it would form until it had pushed the Fermi level back.", "Only the nearest neighbours are listed, so longer bonds may be left out. HSE06 often makes so wide a gap too narrow, by a few tenths of an eV or, in the widest, by over 2 eV, so levels may lie further from one edge or both than is given, and one just inside the true gap may be missed. The edges' error also passes into the formation energies of charged states, and of those with a shallow or localised carrier.", "The remaining notes are on the crystal's structure and ground state.", "Only estimates put some other structures of this formula higher, so one may still be lower. They rest partly on a stored DFT result in our DFT code's r²SCAN+rVV10, shifted by a fit to the scale of our DFT code's r²SCAN, and partly on a structure that a learned potential relaxed, and DFT didn't."], "on_the_method": {"known_error": "This sort of defect wasn't checked systematically, but donors' levels deeper than 0.1 eV were 0.4 eV from measured ones on average, and anion vacancies' 0.6 eV; formation energies were 0.5 eV off for Schottky and Frenkel pairs, nearly all in halides, and a like calculation of neutral oxygen vacancies was 0.8 eV off."}}, "run_times": {"this_property": ["Our DFT code, r²SCAN single point (7 atoms, 4×4×4 k-mesh): 7 s on 4 vCPUs (Intel Xeon 6975P-C).", "Our DFT code, HSE06 single point with band energies (7 atoms, 4×4×4 k-mesh, bands at 2 k-points): 39 s on 16 vCPUs (Intel Xeon).", "Our DFT code, r²SCAN single point with band energies (7 atoms, 128 k-points, bands at 4 k-points): 8 s on 4 vCPUs (Intel Xeon 6975P-C).", "Our DFT code, r²SCAN DFPT Γ-point phonons, permittivity and Born charges with their ground state (7 atoms, 5×5×5 k-mesh, further k-points of its own for the field's response): 28 s on 16 vCPUs (AMD EPYC).", "pydefect, finite-size charge corrections, 13 runs: 1 to 4 s each on 4 vCPUs, summing to 29 s.", "Its runs, timed or not, include those on the perfect crystal, and any on an element, but not those behind its hull of competing phases."]}}